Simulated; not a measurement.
{"formula": "Li3TcH7", "space_group": "P1", "property": "relaxed structure and formation energy", "method": {"name": "r²SCAN", "program": "dft", "known_error": "On compounds other than oxides and halides in our tests, it missed measured formation enthalpies by 0.06 eV per atom and volumes by 1.6% on average. Its competing phases and elements may have used any of our builds. Put on one zero, their energies agreed within 0.13 meV per atom in nine of ten, but about one magnetic run in fifty ended in another state."}, "notes": ["The hull is built from a list of measured and predicted phases of these elements, in the same method. Most of those were relaxed by a learned potential and then loosely by DFT, which in a few left the potential's cell as it was.", "In our tests the cohesive energies of 22 transition metals missed by 0.4 eV per atom on average, and a compound carries its elements' errors in proportion.", "The density takes Tc's mass number as 98.", "The formation energy leaves out zero-point energy, which matters with so much hydrogen.", "A label such as Li1 counts that element's sites, in the structure's order.", "The formation energy is relative to bcc Li, hcp Tc and H₂ molecules.", "Our list of phases has no other structure of this formula, so none was compared.", "Technetium has no stable isotope, so this crystal is radioactive.", "Its gap is called direct or indirect in the zone of the magnetic cell, which is twice as large as the crystal's primitive cell and folds its bands.", "r²SCAN can choose the wrong magnetic order, or give one to a crystal that really has none."], "caution": "Some of these results are doubtful; see the notes after them.", "values": {"formation_energy_eV_per_atom": -0.257, "energy_above_hull_meV_per_atom": 78, "cohesive_energy_eV_per_atom": 2.74, "band_gap_eV": 0.99, "gap_is_direct": true, "least_direct_gap_eV": 0.99, "density_g_per_cm3": 2.38, "volume_Å3_per_atom": 7.99, "magnetic_order": "antiferromagnetic", "kind_of_order_is_decided_in_this_method": true, "net_moment_μB_per_formula_unit": 0.0, "dimensions_of_bonding": 3, "is_polar": true, "nearest_neighbours_Å": {"Tc–H": 1.68, "Li–H": 1.87}, "neighbours": {"Li1": "7 H (6 at 1.88 to 2.08 and 1 at 2.48 Å)", "Li2 and Li3": "7 H at 1.87 to 2.26 Å", "Tc": "7 H at 1.68 to 1.73 Å", "H1, H2, H3, H4 and H5": "1 Tc at 1.68 to 1.73 Å and 3 Li at 1.87 to 2.26 Å", "H6": "1 Tc at 1.73 Å and 3 Li (1 at 1.88, 1 at 2.17 and 1 at 2.22 Å)", "H7": "1 Tc at 1.70 Å and 3 Li (1 at 2.09, 1 at 2.15 and 1 at 2.48 Å)"}, "shortest_distances_of_other_pairs_Å": {"Li–Li": 2.76, "Li–Tc": 2.85}, "lowest_mixture_of_other_formulas": [{"formula": "Li3TcH8", "space_group": "Cm", "share_of_atoms": 0.826, "formation_energy_eV_per_atom": -0.323, "structure_is_by_analogy": true}, {"formula": "Li4TcH5", "space_group": "I4/m", "share_of_atoms": 0.165, "formation_energy_eV_per_atom": -0.403, "structure_is_from": "Alexandria"}, {"formula": "Tc2H", "space_group": "P-3m1", "share_of_atoms": 0.008, "formation_energy_eV_per_atom": -0.092, "structure_is_from": "our own calculations"}], "energy_above_that_mixture_meV_per_atom": 78}, "structure": {"cell": {"a": 4.621, "b": 4.951, "c": 4.959, "alpha": 116.44, "beta": 94.62, "gamma": 114}, "sites": [["Li", "1a", 0, 0, 0], ["Li", "1a", 0.2031, 0.4737, 0.7586], ["Li", "1a", 0.6698, 0.4884, 0.3006], ["Tc", "1a", 0.38, 0.9449, 0.4964], ["H", "1a", 0.0335, 0.9733, 0.3918], ["H", "1a", 0.0856, 0.7163, 0.605], ["H", "1a", 0.2028, 0.5167, 0.1933], ["H", "1a", 0.3881, 0.2221, 0.8547], ["H", "1a", 0.4099, 0.9779, 0.1745], ["H", "1a", 0.6029, 0.8607, 0.7149], ["H", "1a", 0.6912, 0.3585, 0.6473]], "relaxed_in": "r²SCAN", "before_relaxation": {"source": "a calculated one from the Alexandria database", "space_group": "Cm", "cell": {"a": 6.579, "b": 7.652, "c": 4.212, "beta": 129.75}, "sites": [["Li", "2a", 0, 0, 0], ["Li", "4b", 0.0026, 0.2516, 0.5303], ["Tc", "2a", 0.5361, 0, 0.0819], ["H", "2a", 0.2752, 0, 0.5736], ["H", "2a", 0.5961, 0, 0.5554], ["H", "2a", 0.8786, 0, 0.3993], ["H", "4b", 0.0974, 0.278, 0.1008], ["H", "4b", 0.3015, 0.1209, 0.0161]]}}, "notes_on_the_results": {"notes": ["DFT reaches this structure both by itself and after a learned potential has taken the relaxation's first steps. No distortion of lower symmetry was looked for, except any that an order of spins or orbitals brings, so the crystal may be unstable against one.", "The crystal's relaxation began in space group Cm with 11 atoms in the primitive cell, and didn't keep that symmetry.", "Through its 7 H, Li1 shares faces with 3 Li, edges with 1 Li and 2 Tc, and corners with 3 Li and 3 Tc. Through its 7 H, Li2 shares a face with 1 Li, edges with 3 Li and 3 Tc, and corners with 5 Li and 1 Tc. Through its 7 H, Li3 shares faces with 2 Li, edges with 2 Li and 3 Tc, and corners with 4 Li and 1 Tc. Through its 7 H, Tc shares edges with 8 Li, and corners with 5 Li.", "Against the structure on which the magnetic orders were first compared, the lowest one's relaxation strains the crystal by up to 1.8% and shifts atoms by up to 0.37 Å.", "Where a spin is spread over several atoms, as here, the gap in r²SCAN was typically about half of HSE06's in our tests."]}, "run_times": {"relaxation_and_ground_state": ["The learned potential PET-MAD, first guess at the structure, which DFT may not use (11 atoms): 13 s on 4 vCPUs (AMD EPYC).", "r²SCAN single point, 5 runs (11 atoms): from 8 s (392 k-points, light settings) to 14 s (120 k-points, spin-polarised) on 4 vCPUs (Intel Xeon), summing to 51 s.", "r²SCAN single point, 23 runs: from 4 s (22 atoms, 196 k-points, spin-polarised, light settings) to 25 s (22 atoms, 192 k-points, spin-polarised, light settings) on 16 vCPUs, summing to 4.6 min.", "r²SCAN relaxation, 5 runs: from 4 s (11 atoms, 504 k-points, 2 steps) to 52 s (22 atoms, 120 k-points, spin-polarised, 12 steps) on 16 vCPUs, summing to 94 s.", "r²SCAN single point with band energies, 3 runs (22 atoms, 224 k-points, spin-polarised): from 18 s (bands at 32 k-points) to 38 s (bands at 231 k-points) on 16 vCPUs (Intel Xeon), summing to 82 s.", "Together these used 2.1 vCPU-hours."]}}